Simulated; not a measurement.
{"step": "SiH3CH3* → SiH2CH3* + H*", "covered_by": "N(CH3)2*, 6 in the cell, or 3.9 a nm²", "face": "NbSi₂(10-12)", "about": "Part of a network of reactions for the thermal atomic layer deposition of NbSi2 on itself. The slab was cut from the crystal at rev-vdW-DF2's lattice (a = 4.810, c = 6.607 Å), and is 7.6 Å thick, with its lowest 52% of atoms held and Si outermost. In rev-vdW-DF2 it had the lowest surface energy, by only 1 to 3%, of 24 endings of 6 low-index faces that aren't polar, each in its smallest cell, at chemical potentials midway between those of the film's equilibria with its two neighbouring solids. In rev-vdW-DF2's tests of this slab with Cl, CO and an adatom, a finer k-mesh than the energies' moved an energy of adsorption by up to 0.006 eV (0.5%), a wider cell (where the site was the same) by 0.01 eV (1.0%), and more held layers by 0.03 eV (2.5%), where the percentages are of those energies' mean size.", "method": "Plane-wave PAW DFT in our DFT code. rev-vdW-DF2 made the structures and vibrations, from starts that learned potentials proposed, and r²SCAN+rVV10, optB88-vdW and RPBE are single points on those structures. optB88-vdW is close kin to rev-vdW-DF2, so their agreement shows little. RPBE has no dispersion, so it binds large fragments too weakly, to the slab and to each other. A star marks what is adsorbed. Energies are electronic, with no zero-point energy unless they say so. PET-MAD ran with D3 dispersion. The slab is Nb27Si60, with its lowest 45 atoms held, in a cell of 1.53 nm² by 25 Å, with a dipole correction. Its k-mesh is 2×2 shifted for structures and 3×3 shifted for energies, which are extrapolated from a Gaussian smearing of 0.2 eV. Each energy had a search for lower electronic states. rev-vdW-DF2's also tested for a magnet, and the other methods have spin only where it found one. In a bond or a structure the slab's atoms are marked (s) and the layer's (l), and z is from the slab's highest atom under the layer alone. Atoms count as bonded within 1.22 times the sum of their covalent radii plus 0.1 Å, and hollows of different stacking aren't told apart. Wavenumbers are with the slab held still, so by the reduced mass the stretch of a bond to one of its atoms is too low, by up to about half where that atom is much the lighter. The layer is held still too, so the stretch of a heavy atom's bond to one of its light atoms can be several times too low. The layer's copies are spectators, and whatever the equation names is added to them. Every structure has that same count, which stay whole on the slab but are arranged anew, and its energy is taken against the layer alone, as its own search arranged it, which needn't be the lowest way. What is added can squeeze the spectators into the rest of a small cell, which can cost more than on a wide face at this coverage. Only a metal atom that is added, bare or in a complex, may bond to spectators, and not if one of its ligands is their like. Any other bond to one counts as another species, and so as another step. Whether such a layer would form, or last at a process's temperature, isn't tested here. Each reactant and product is at its lowest found, in a cell of its own with the whole layer. But SiH3CH3* was sought by landing the free molecule, so a lower form may lie behind a barrier. A path may pass through such a form, and the values still count from the given one.", "the_layer_alone_in_rev-vdW-DF2": {"copies_by_their_bonds": {"N to 1 Nb and 1 Si": 3, "N to 1 Si": 3}}, "search": "The learned potential PET-MAD began 18 scans and 40 guesses with the bonds half made, tried tops in 64 further arrangements of the spectators, and refined the lowest. DFT tried 3 of its lowest paths, and a lower one may exist. Moves between sites, of the spectators too, are taken to be faster than the step.", "known_errors": ["Against 15 barriers of small molecules on Ru, Rh, Ir and NiAl, derived from measurements (three are those of functionals that match molecular beams, one of them RPBE), the mean absolute error was 0.41 eV (46% of the mean size) in rev-vdW-DF2, 0.50 (55%) in r²SCAN+rVV10, 0.35 (39%) in optB88-vdW and 0.16 (18%) in RPBE. On average rev-vdW-DF2 put the 7 from the gas 0.56 eV (77%) too low, the 5 splittings on the surface 0.29 eV (31%) too low and the 3 recombinations 0.28 eV (22%) too high. In rev-vdW-DF2, 29 differences between them of over 0.2 eV (0.87 on average) were 58% off, and 86% had the right sign. So rev-vdW-DF2 missed our pass mark (0.2 eV and 25%, with differences under 50% off and 85% right in sign). RPBE met it. Trends between faces are barely tested. No measured case had a halogen, a precursor or a large ligand, or was on Mo or a silicide.", "That check is of clean faces. Among spectators only two values were checked, water's binding among O on Ru and CO's barrier to burning among O on Rh (with 0.44 of a layer, against the measured 0.5), and the mean absolute error was 0.18 eV (20% of the mean size) in rev-vdW-DF2, 0.33 (37%) in r²SCAN+rVV10, 0.18 (21%) in optB88-vdW and 0.27 (30%) in RPBE. These are too few for a pass.", "A lower arrangement may exist. A fragment that is no step's reactant has seldom had such a start.", "Of 161 random states and tops on covered faces, a search twice as long from another seed found one lower by over 0.1 eV for 29 (18%), by 1.12 eV at most, and only a higher one for 25. It found one for 1 of the 2 that had none.", "In 14 random cases with no spin in the narrower cells, VASP's r²SCAN+rVV10 gave the saddles' heights over their two ends within 0.008 eV of this program's on average (1.0% of their mean size), and 0.04 eV at worst."], "outcome": "The top is a saddle that was converged on DFT's forces, with a negative curvature along its mode. DFT relaxations from its two sides gave the structures before and after it. Those could stop at 0.05 eV/Å, so either may be a shelf and no true minimum.", "top_above_the_reactants_eV": {"covered": {"rev-vdW-DF2": 0.24, "r²SCAN+rVV10": 0.18, "optB88-vdW": 0.47, "RPBE": 0.9, "range": "0.72 eV, 161% of their mean size (0.29 eV without RPBE)"}, "clean": {"rev-vdW-DF2": 0.03, "r²SCAN+rVV10": 0.03, "optB88-vdW": 0.05, "RPBE": 0.04}}, "top_above_the_free_molecule_eV": {"covered": {"rev-vdW-DF2": -0.06, "r²SCAN+rVV10": -0.12, "optB88-vdW": 0.07, "RPBE": 1.13, "range": "1.25 eV, 362% of their mean size (0.19 eV without RPBE)", "signs": "differ"}, "clean": {"rev-vdW-DF2": -0.82, "r²SCAN+rVV10": -0.88, "optB88-vdW": -0.65, "RPBE": -0.06}}, "top_above_the_products_eV": {"covered": {"rev-vdW-DF2": 0.95, "r²SCAN+rVV10": 1.09, "optB88-vdW": 0.86, "RPBE": 0.85, "range": "0.24 eV, 26% of their mean size (0.23 eV without RPBE)"}, "clean": {"rev-vdW-DF2": 0.72, "r²SCAN+rVV10": 0.81, "optB88-vdW": 0.65, "RPBE": 0.65}}, "reaction_energy_eV": {"covered": {"rev-vdW-DF2": -0.71, "r²SCAN+rVV10": -0.91, "optB88-vdW": -0.39, "RPBE": 0.06, "range": "0.97 eV, 187% of their mean size (0.52 eV without RPBE)", "signs": "differ, but only by RPBE's"}, "clean": {"rev-vdW-DF2": -0.69, "r²SCAN+rVV10": -0.78, "optB88-vdW": -0.6, "RPBE": -0.62}}, "rise_of_the_top_from_the_clean_face_eV": {"rev-vdW-DF2": 0.77, "r²SCAN+rVV10": 0.76, "optB88-vdW": 0.72, "RPBE": 1.19, "range": "0.47 eV, 55% of their mean size (0.05 eV without RPBE)", "signs": "agree"}, "rates": {"about": "By transition-state theory, at kT/h over the highest in free energy of the top and the two sides, with no tunnelling, diffusion or count of equivalent paths. Where two fragments meet, a constant is per site, and is to be multiplied by both coverages. The adsorbate's atoms vibrate harmonically on a rigid slab, with imaginary modes and those under 50 cm⁻¹ raised to that, which understates the entropy of what is loosely bound. They leave out the layer's own vibrations and the entropy of its arrangements.", "°C": [200, 300, 400], "forward": {"rev-vdW-DF2_zero_point_change_to_the_top_eV": -0.09, "rev-vdW-DF2_prefactor_over_the_top_at_300_°C_per_s": "5.4e+10", "log10_rate_constant_per_s": {"rev-vdW-DF2": [9.1, 9.4, 9.6], "r²SCAN+rVV10": [9.8, 9.9, 10.1], "optB88-vdW": [6.7, 7.4, 7.9], "RPBE": [2.1, 3.6, 4.6], "range": [7.7, 6.3, 5.5], "range_without_RPBE": [3.1, 2.5, 2.2]}}, "backward": {"rev-vdW-DF2_zero_point_change_to_the_top_eV": -0.04, "rev-vdW-DF2_prefactor_over_the_top_at_300_°C_per_s": "2.1e+13", "log10_rate_constant_per_s": {"rev-vdW-DF2": [3.4, 5.2, 6.5], "r²SCAN+rVV10": [2.0, 4.1, 5.5], "optB88-vdW": [4.5, 6.1, 7.2], "RPBE": [4.6, 6.2, 7.3], "range": [2.6, 2.1, 1.8], "range_without_RPBE": [2.5, 2.0, 1.7]}}, "from_the_gas": {"about": "Of an ideal gas that is trapped at every collision, and then either leaves or takes this step, on 15 sites a nm². It assumes a free way to where the path begins, which may be a ready hole in the layer, so the real chance may be orders of magnitude lower.", "collisions_per_site_and_s_at_10_Pa": [12000.0, 11000.0, 10000.0], "log10_chance_per_collision_if_the_way_in_is_free": {"rev-vdW-DF2": [-3.1, -3.2, -3.2], "r²SCAN+rVV10": [-2.4, -2.6, -2.7], "optB88-vdW": [-4.4, -4.3, -4.1], "RPBE": [-15.8, -13.6, -12.1], "range": [13.4, 11.0, 9.4], "range_without_RPBE": [2.0, 1.7, 1.4]}}}, "in_rev-vdW-DF2": {"apart": {"SiH3CH3*": "it lies clear of the slab", "SiH2CH3*": "Si to 2 Nb and 2 Si; H to 1 Nb (×2)", "H*": "H to 1 Nb and 1 Si"}, "along_the_path": {"before": {"eV_against_the_top_on_the_structures_mesh": -0.07, "parting_Si5–H8_Å": 1.68, "bonded": "Si to 2 Nb and 1 Si; H to 1 Nb (×2)"}, "top": {"eV_against_the_top_on_the_structures_mesh": 0.0, "parting_Si5–H8_Å": 2.05, "bonded": "Si to 2 Nb and 1 Si; H to 1 Nb (×2)"}, "after": {"eV_against_the_top_on_the_structures_mesh": -0.36, "parting_Si5–H8_Å": 3.03, "bonded": "Si to 2 Nb and 2 Si; H to 1 Nb; H to 1 Nb and 1 Si"}}, "at_the_top": {"bonds_to_the_slab_Å": {"Si5–Nb(s)": [2.67, 2.81], "Si5–Si(s)": [2.74], "H7–Nb(s)": [1.9], "H8–Nb(s)": [1.87]}, "own_bonds_Å": {"C1–H2": 1.1, "C1–H3": 1.1, "C1–H4": 1.1, "C1–Si5": 1.91, "Si5–H6": 1.51, "Si5–H7": 1.69}, "bader_charge_e": -0.64, "bader_charges_e": {"C1": -0.68, "H2": 0.01, "H3": 0.01, "H4": -0.0, "Si5": 1.64, "H6": -0.66, "H7": -0.58, "H8": -0.37}, "work_function_eV": {"the_layer_alone": 3.46, "with_it": 3.58}, "wavenumbers_cm-1": "493i 109 139 152 201 207 260 429 505 636 696 731 746 933 1183 1206 1387 1399 1471 1505 2076 2917 2991 3034", "to_the_nearest_spectators_Å": ["H7–H(l) 1.89", "H6–H(l) 2.11", "H3–H(l) 2.59"], "structure_Å": "C1 0.00 0.00 2.26; H2 -0.48 0.87 2.75; H3 -0.78 -0.64 1.84; H4 0.55 -0.56 3.04; Si5 1.30 0.65 1.02; H6 2.19 1.31 2.04; H7 2.34 -0.68 0.95; H8 0.97 2.60 0.46; Nb(s) 1.14 1.97 -1.29; Nb(s) 2.55 -0.92 -0.93; Si(s) 3.52 1.47 -0.36; H(l) 3.15 -1.62 2.37; H(l) 3.23 3.09 2.46; H(l) -2.94 -1.92 2.49"}}, "notes": ["SiH3CH3* is bound differently on the clean face (Si to 2 Nb and 1 Si; H to 1 Nb (×2)), so the two faces' values are of unlike states.", "In RPBE the reactant lies above the free molecule at this structure, so barriers and rates from that state mean little there."], "doubts": ["The barrier to getting through the layer from the gas has no estimate here, and may be what limits this step.", "Some of these results are doubtful; see the notes after them."], "notes_on_the_results": {"doubts": ["In rev-vdW-DF2 1 of 5 starts of SiH3CH3* didn't stay as they were. The lowest of those became SiH2CH3* + H*, 0.04 eV above the given state, which may be short-lived.", "SiH2CH3*, with the layer, moves an atom of the slab by about 0.81 Å, so it doesn't simply lie on the face as that was cut."]}, "run_times": ["a search for a fragment's layers with the learned potential PET-MAD (195 atoms): 8,173 s on 16 vCPUs (AMD EPYC).", "anneals by molecular dynamics, and relaxations with a learned potential, and not DFT (141 atoms): 118 s on one shared H100.", "relaxations with a learned potential, and not DFT (141 atoms): 2 s on one shared H100.", "rev-vdW-DF2 relaxation of a slab in our DFT code, 5 runs (141 atoms): 140 to 389 s each on 16 vCPUs (AMD EPYC, Intel Xeon).", "rev-vdW-DF2 single point on a slab in our DFT code, with a search for lower electronic states, 3 runs (141 to 149 atoms): 25 to 834 s each on 16 vCPUs (AMD EPYC, Intel Xeon).", "a search for a fragment's poses with the learned potential PET-MAD (95 atoms): 298 s on 16 vCPUs (Intel Xeon).", "a search for a step's saddles with the learned potential PET-MAD, 2 runs (95 to 149 atoms): 639 to 2,652 s each on 16 vCPUs (AMD EPYC, Intel Xeon).", "a search for a fragment's poses among spectators with the learned potential PET-MAD (149 atoms): 1,263 s on 16 vCPUs (AMD EPYC).", "rev-vdW-DF2 search for a saddle and its ends in our DFT code, with the learned potential PET-MAD choosing the steps (149 atoms): 2,835 s on 16 vCPUs (Intel Xeon).", "r²SCAN+rVV10 single point on a slab in our DFT code, with a search for lower electronic states, 2 runs (141 to 149 atoms): 207 to 395 s each on 16 vCPUs (AMD EPYC, Intel Xeon).", "optB88-vdW single point on a slab in our DFT code, with a search for lower electronic states, 2 runs (141 to 149 atoms): 76 to 85 s each on 16 vCPUs (AMD EPYC, Intel Xeon).", "RPBE single point on a slab in our DFT code, with a search for lower electronic states, 2 runs (141 to 149 atoms): 77 to 82 s each on 16 vCPUs (AMD EPYC, Intel Xeon).", "rev-vdW-DF2 force constants of an adsorbate by finite differences in our DFT code, 2 runs (149 atoms): 720 to 877 s each on 16 vCPUs (Intel Xeon)."]}